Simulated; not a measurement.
{"formula": "Sr2BiGaO5", "space_group": "Cmc2_1", "property": "band gap", "method": {"name": "HSE06, without phonons or spin–orbit coupling, but for the values that name the coupling", "program": "dft", "known_error": "In our tests on 56 compounds of Tl, Pb or Bi, HSE06 without spin–orbit coupling missed the measured gap by 0.5 eV on average, and was usually too wide."}, "notes": ["HSE06's band edges were sought on its k-mesh, at points where the ground state's bands lie at or near their edges, and where its own levels pointed to a narrower gap. So a place that symmetry doesn't fix is usually taken from those bands, and is only rough.", "The change that spin–orbit coupling makes to the gap is from HSE06 made self-consistent with it.", "In our tests on 16 gaps under 4 eV, HSE06 with the coupling was 0.2 eV narrower than measured on average, and it can be 1 eV narrower in an ionic crystal.", "Coordinates of k are in the reciprocal axes of the conventional cell."], "values": {"band_gap_eV": 3.08, "gap_type": "indirect", "valence_top_at": "near k = (0.31, 0, 0)", "conduction_bottom_at": "zone-boundary point k = (0, 1, 0)", "least_direct_gap_eV": 3.29, "least_direct_gap_at": "zone-boundary point k = (0, 1, 0)", "band_gap_with_spin_orbit_eV": 2.79, "least_direct_gap_with_spin_orbit_eV": 3.01}, "structure": {"cell": {"a": 3.373, "b": 16.669, "c": 9.763}, "sites": [["Sr", "4a", 0, 0.0988, 0], ["Sr", "4a", 0, 0.1102, 0.3818], ["Bi", "4a", 0, 0.2252, 0.6716], ["Ga", "4a", 0, 0.4487, 0.2302], ["O", "4a", 0, 0.0391, 0.6419], ["O", "4a", 0, 0.293, 0.0156], ["O", "4a", 0, 0.3473, 0.3149], ["O", "4a", 0, 0.356, 0.6802], ["O", "4a", 0, 0.4957, 0.8923]], "relaxed_in": "r²SCAN", "starting_structure": "a calculated one from the Alexandria database"}, "ground_state": {"method": "r²SCAN", "program": "dft", "energy_above_hull_meV_per_atom": 105, "band_gap_eV": 2.41, "band_gap_with_spin_orbit_eV": 2.16, "magnetic_order": "none"}, "run_times": {"this_property": ["HSE06 single point with band energies, 2 runs (18 atoms): 25 s (20 k-points, bands at 3 k-points) and 37 s (60 k-points, bands at 4 k-points) on 16 vCPUs (AMD EPYC).", "HSE06+SOC single point with band energies (18 atoms, 20 k-points, bands at 3 k-points): 1.8 min on 32 vCPUs (AMD EPYC).", "Together these used 73 vCPU-minutes."]}}